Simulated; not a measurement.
{"material": "amorphous Be₀.₆Mg₀.₄O₀.₇₃N₀.₁₈ on monolayer MoS₂", "family": "amorphous insulators on monolayer channels", "design": {"channel": "MoS2", "host": "Be", "guest": "Mg", "share": 0.4, "nitrogen": 0.2}, "what": "one periodic stack of amorphous Be₀.₆Mg₀.₄O₀.₇₃N₀.₁₈ and monolayer MoS₂, with two interfaces", "formula": "Be51Mg34Mo12H8N16O65S24", "method": "A stack is periodic, with one perfect trigonal prismatic sheet of 12 formula units between the two faces of a film of the insulator. The film was melted and quenched alone by the learned potential PET-MAD, with every mass set to 25 u, and four hydrogens on each face, which extra anions balance (two H₂O in an oxide). Restraints kept it within 21 Å, the anions apart, and each hydrogen on an anion near its face. That potential, with D3's dispersion, laid the sheet on the film and set the stack's height. Then r²SCAN+rVV10 relaxed its atoms for up to about eight steps at Γ, and r²SCAN at one other k-point lined up the sheet and the film's middle by the potentials at their atoms. The insulator's edges are medians over 6 cells of the glass alone, which PET-MAD quenched and r²SCAN relaxed. They are from PBE0 with 1/ε∞ of exact exchange, in one snapshot of PET-MAD's zero-point and 300 K vibrations. The sheet is cut from the 2H crystal, as r²SCAN+rVV10 relaxes that. Its edges are the free sheet's in HSE06, each moved as spin–orbit coupling moves r²SCAN's. The code is our DFT code, but for the crystal, the spin–orbit shifts and the glass's ε∞, which are VASP's.", "check_against_measurements": {"summary": "This method failed its check, against 20 barriers for holes by photoemission on MoS₂ and WS₂ of one or more layers. A change of insulator was 1.31 eV off (root mean square), where 0.5 was allowed and predicting no change gives 1.28. The values were 1.0 eV off, and the worst, one each of TiO₂ and ZnO, 2.5 eV. Three changes of channel on silica were 0.95 eV off, against 0.57. Six conduction edges by internal photoemission were from 0.4 eV too low to 1.4 eV too high. These figures are from before hydrogen was tethered to the anions in the melt. The channel's gap, which the barrier for electrons subtracts, is unchecked, as are the density, the permittivity and the bonds.", "properties": {}}, "caveats": ["The barriers rest on the dipoles of the film's faces, which the potential and the assumed amount of hydrogen set, and the standard errors leave that out. The potential feels no long-range field, and nothing keeps a film unpolarised. So a stack's barriers are for the film's middle, between faces whose own can differ by 2 eV. An insulator that is grown on a sheet may meet it quite differently, and its screening of the sheet's gap isn't included.", "A stack has a gap if r²SCAN gives it over 0.3 eV at its one k-point. The others are averaged in, and the mean is unsound if they are the majority.", "By our own rule, a cell is partly crystallised if its cations' strongest Bragg peak is over half a perfect crystal's. Glassy ones have 0.15 to 0.4 of it, and some lie between.", "The hybrid's gaps of these glasses can miss those of real films by about 2 eV either way. Silica's is 9.9 eV against a measured 8.9 (Afanas'ev and Stesmans, 2000).", "The quick quench leaves defects in some films, such as molecules of water, or silicon with under four anions."], "this_stack": {"electron_barrier_ev": 3.37, "hole_barrier_ev": -0.084, "r2scan_gap_at_one_k_point_ev": 0.487}, "mean_of_all_stacks": {"electron_barrier_ev": 3.146, "hole_barrier_ev": 0.142, "percent_with_a_gap": 62.5}, "partly_crystallised": false, "strongest_bragg_peak_of_the_cations": 0.117, "closest_pair_across_without_hydrogen": {"atoms": "S–O", "angstrom": 2.91}, "hydrogens_on_no_anion": 0, "quench_ps": 15.0, "structure_from_learned_potential": {"lattice_angstrom": [[11.0, 0.0, 0.0], [-5.5, 9.526, 0.0], [0.0, 0.0, 24.27]], "sites_fractional": [["Mo", 0.1929, 0.7067, 0.0621], ["S", 0.8605, 0.3748, 0.9974], ["S", 0.8616, 0.3752, 0.1261], ["Mo", 0.3609, 0.0412, 0.0621], ["S", 0.0271, 0.7072, 0.9977], ["S", 0.0273, 0.7076, 0.1262], ["Mo", 0.1937, 0.2068, 0.0618], ["S", 0.8613, 0.8751, 0.9975], ["S", 0.8615, 0.8751, 0.1259], ["Mo", 0.3614, 0.5407, 0.0622], ["S", 0.0275, 0.2085, 0.9975], ["S", 0.0264, 0.2088, 0.1253], ["Mo", 0.5272, 0.8737, 0.0622], ["S", 0.1949, 0.5415, 0.998], ["S", 0.1934, 0.5404, 0.1258], ["Mo", 0.5276, 0.3735, 0.0628], ["S", 0.1945, 0.0408, 0.9978], ["S", 0.1941, 0.0396, 0.1257], ["Mo", 0.6969, 0.708, 0.0618], ["S", 0.3624, 0.3744, 0.9986], ["S", 0.36, 0.3737, 0.1266], ["Mo", 0.8612, 0.0414, 0.0617], ["S", 0.5307, 0.7076, 0.9982], ["S", 0.5306, 0.7079, 0.1254], ["Mo", 0.6935, 0.2102, 0.0622], ["S", 0.3596, 0.8736, 0.9985], ["S", 0.36, 0.8733, 0.126], ["Mo", 0.8613, 0.5409, 0.062], ["S", 0.5267, 0.2085, 0.9982], ["S", 0.5266, 0.2071, 0.1267], ["Mo", 0.0273, 0.8739, 0.0617], ["S", 0.6942, 0.5394, 0.9982], ["S", 0.6952, 0.5416, 0.1263], ["Mo", 0.0268, 0.3747, 0.0615], ["S", 0.6934, 0.0435, 0.9998], ["S", 0.6941, 0.043, 0.1249], ["O", 0.3263, 0.8476, 0.3958], ["O", 0.9144, 0.1908, 0.3047], ["Mg", 0.2123, 0.793, 0.5652], ["Be", 0.5311, 0.1173, 0.3412], ["N", 0.8545, 0.0596, 0.4018], ["O", 0.3934, 0.3641, 0.6579], ["O", 0.916, 0.7696, 0.5283], ["O", 0.1602, 0.3014, 0.567], ["O", 0.3586, 0.3415, 0.2737], ["N", 0.2976, 0.0048, 0.6843], ["Be", 0.0561, 0.3282, 0.3105], ["O", 0.3956, 0.3586, 0.7694], ["Be", 0.1838, 0.9773, 0.8066], ["Mg", 0.4887, 0.3359, 0.3322], ["O", 0.9261, 0.329, 0.8278], ["O", 0.528, 0.6265, 0.6151], ["O", 0.7871, 0.2366, 0.4914], ["Be", 0.6476, 0.3158, 0.5982], ["Be", 0.2302, 0.4918, 0.4601], ["Be", 0.3307, 0.1904, 0.4574], ["O", 0.0095, 0.9998, 0.3403], ["O", 0.2424, 0.0046, 0.5713], ["N", 0.8792, 0.0505, 0.7523], ["Mg", 0.0875, 0.6225, 0.3054], ["Mg", 0.8193, 0.1122, 0.8301], ["Be", 0.8933, 0.8507, 0.6409], ["O", 0.4015, 0.6843, 0.2329], ["O", 0.8592, 0.3839, 0.3949], ["Be", 0.9779, 0.9822, 0.8605], ["O", 0.689, 0.9623, 0.8807], ["Be", 0.6387, 0.645, 0.3356], ["O", 0.1682, 0.3161, 0.4603], ["Be", 0.3915, 0.4141, 0.8746], ["O", 0.5786, 0.7742, 0.7918], ["Mg", 0.7819, 0.8407, 0.772], ["Mg", 0.6343, 0.762, 0.872], ["O", 0.1955, 0.534, 0.5215], ["O", 0.4776, 0.0446, 0.8779], ["Be", 0.4624, 0.6756, 0.3868], ["Be", 0.1872, 0.7146, 0.415], ["O", 0.7725, 0.2522, 0.7174], ["Be", 0.2409, 0.2965, 0.5161], ["Be", 0.5714, 0.5559, 0.5569], ["O", 0.5771, 0.2842, 0.663], ["N", 0.5459, 0.1691, 0.5584], ["Mg", 0.5193, 0.5689, 0.7737], ["Be", 0.688, 0.9609, 0.3981], ["Mg", 0.1884, 0.1548, 0.3028], ["O", 0.5972, 0.0366, 0.3709], ["O", 0.9386, 0.5298, 0.4801], ["N", 0.5641, 0.817, 0.422], ["Mg", 0.7814, 0.2047, 0.5728], ["O", 0.7082, 0.9571, 0.2429], ["O", 0.8038, 0.6861, 0.6459], ["O", 0.3681, 0.0616, 0.3363], ["O", 0.9067, 0.1536, 0.6188], ["O", 0.8089, 0.369, 0.6144], ["Mg", 0.8824, 0.9855, 0.2725], ["Be", 0.1759, 0.4505, 0.5749], ["Be", 0.7903, 0.614, 0.7007], ["Mg", 0.7906, 0.8209, 0.49], ["Be", 0.6848, 0.7114, 0.6278], ["O", 0.3464, 0.2575, 0.8701], ["Mg", 0.9727, 0.7659, 0.8355], ["Be", 0.1891, 0.146, 0.8669], ["O", 0.7196, 0.6394, 0.7512], ["O", 0.3275, 0.0917, 0.7868], ["O", 0.1289, 0.4745, 0.2912], ["Mg", 0.005, 0.1179, 0.6804], ["Be", 0.2279, 0.3023, 0.403], ["N", 0.2461, 0.8036, 0.2826], ["Mg", 0.1514, 0.6875, 0.7778], ["O", 0.7543, 0.7679, 0.3018], ["O", 0.1408, 0.5748, 0.8493], ["Be", 0.559, 0.1522, 0.8332], ["Be", 0.289, 0.3855, 0.7372], ["O", 0.766, 0.8705, 0.6205], ["Be", 0.2065, 0.0044, 0.6337], ["Be", 0.9896, 0.52, 0.415], ["O", 0.1464, 0.5543, 0.4254], ["Mg", 0.7504, 0.4852, 0.7841], ["O", 0.2653, 0.0307, 0.4436], ["N", 0.6194, 0.4464, 0.5772], ["Be", 0.3246, 0.7579, 0.2454], ["Be", 0.6704, 0.2253, 0.7662], ["Mg", 0.9252, 0.772, 0.3404], ["N", 0.6021, 0.6378, 0.5017], ["Be", 0.7466, 0.3531, 0.6776], ["N", 0.0442, 0.1478, 0.8483], ["O", 0.4853, 0.0024, 0.4741], ["Mg", 0.0027, 0.5283, 0.651], ["Mg", 0.7677, 0.454, 0.3469], ["O", 0.124, 0.2752, 0.7389], ["Be", 0.1217, 0.918, 0.7054], ["O", 0.35, 0.8418, 0.7714], ["Mg", 0.0958, 0.3463, 0.8622], ["Be", 0.8098, 0.0021, 0.5795], ["Be", 0.309, 0.8951, 0.3341], ["Be", 0.317, 0.103, 0.3875], ["Be", 0.5176, 0.6872, 0.4659], ["Be", 0.3061, 0.9512, 0.7478], ["Be", 0.5231, 0.9903, 0.5397], ["Mg", 0.9704, 0.3402, 0.7466], ["O", 0.6367, 0.0855, 0.7953], ["N", 0.3512, 0.2631, 0.3962], ["N", 0.0996, 0.8472, 0.7657], ["Mg", 0.4509, 0.7677, 0.7304], ["Be", 0.5241, 0.3786, 0.6321], ["Mg", 0.7826, 0.2032, 0.3558], ["O", 0.5518, 0.9187, 0.6769], ["O", 0.6351, 0.339, 0.4689], ["Be", 0.4222, 0.2556, 0.811], ["N", 0.3712, 0.2639, 0.5152], ["Mg", 0.7157, 0.0512, 0.7163], ["Be", 0.9746, 0.1383, 0.3541], ["N", 0.9337, 0.0428, 0.5301], ["Be", 0.0142, 0.1728, 0.5721], ["O", 0.628, 0.2674, 0.3236], ["Mg", 0.9305, 0.1735, 0.4708], ["O", 0.121, 0.9742, 0.8647], ["Be", 0.5481, 0.3308, 0.5256], ["O", 0.6371, 0.5197, 0.3649], ["Be", 0.3765, 0.137, 0.5496], ["Be", 0.281, 0.5987, 0.8713], ["O", 0.2897, 0.4663, 0.8753], ["O", 0.9064, 0.571, 0.8336], ["O", 0.6679, 0.9973, 0.5601], ["O", 0.1336, 0.2746, 0.3514], ["Mg", 0.0485, 0.9539, 0.5524], ["O", 0.408, 0.8717, 0.5778], ["O", 0.4892, 0.6343, 0.3291], ["O", 0.8448, 0.8383, 0.8495], ["Mg", 0.9796, 0.7299, 0.4601], ["Mg", 0.4569, 0.0141, 0.6384], ["Mg", 0.3215, 0.5186, 0.2811], ["Mg", 0.4996, 0.9012, 0.8309], ["N", 0.5926, 0.2917, 0.8007], ["O", 0.8837, 0.8132, 0.4178], ["O", 0.0699, 0.076, 0.239], ["O", 0.1822, 0.7689, 0.4815], ["Be", 0.6125, 0.1831, 0.4912], ["Be", 0.0301, 0.1487, 0.7806], ["Be", 0.4159, 0.5141, 0.6587], ["O", 0.8957, 0.5995, 0.2929], ["O", 0.4167, 0.7412, 0.8854], ["N", 0.0485, 0.9641, 0.6534], ["O", 0.0352, 0.6745, 0.3842], ["Mg", 0.5332, 0.465, 0.4416], ["Mg", 0.4049, 0.22, 0.7128], ["O", 0.0955, 0.5343, 0.7251], ["O", 0.0427, 0.6718, 0.6004], ["Be", 0.3127, 0.9218, 0.4566], ["Mg", 0.584, 0.7743, 0.2674], ["Be", 0.2132, 0.5291, 0.6906], ["Mg", 0.548, 0.8273, 0.6057], ["O", 0.8276, 0.5012, 0.7071], ["O", 0.5518, 0.5444, 0.8646], ["Be", 0.9777, 0.4874, 0.843], ["Be", 0.4897, 0.9174, 0.4182], ["Be", 0.1072, 0.5878, 0.4913], ["O", 0.1642, 0.495, 0.6319], ["Be", 0.803, 0.376, 0.4633], ["Be", 0.9145, 0.9525, 0.3943], ["O", 0.387, 0.5579, 0.432], ["N", 0.3624, 0.5545, 0.7149], ["Mg", 0.8534, 0.5992, 0.5732], ["H", 0.3778, 0.3326, 0.2355], ["H", 0.8606, 0.5966, 0.2564], ["H", 0.092, 0.1067, 0.2017], ["H", 0.7002, 0.0312, 0.2259], ["H", 0.4026, 0.05, 0.8956], ["H", 0.6749, 0.9957, 0.9155], ["H", 0.4058, 0.7836, 0.9185], ["H", 0.6176, 0.513, 0.8726]]}, "structure_after_r2scan": {"lattice_angstrom": [[11.0, 0.0, 0.0], [-5.5, 9.526, 0.0], [0.0, 0.0, 24.27]], "sites_fractional": [["Mo", 0.2442, 0.7529, 0.0631], ["S", 0.9115, 0.421, 0.9971], ["S", 0.9121, 0.421, 0.1265], ["Mo", 0.4123, 0.0869, 0.0624], ["S", 0.0794, 0.7542, 0.9977], ["S", 0.0779, 0.7536, 0.1273], ["Mo", 0.2453, 0.2531, 0.0618], ["S", 0.9131, 0.9209, 0.9973], ["S", 0.9108, 0.9193, 0.1262], ["Mo", 0.4115, 0.5866, 0.0618], ["S", 0.0784, 0.2532, 0.9972], ["S", 0.0785, 0.2541, 0.1259], ["Mo", 0.579, 0.9196, 0.0623], ["S", 0.2437, 0.587, 0.9982], ["S", 0.2433, 0.5845, 0.1262], ["Mo", 0.5781, 0.4199, 0.0622], ["S", 0.2456, 0.086, 0.9978], ["S", 0.2461, 0.0869, 0.1266], ["Mo", 0.7459, 0.7535, 0.0615], ["S", 0.4119, 0.4197, 0.9978], ["S", 0.4112, 0.4203, 0.1265], ["Mo", 0.9121, 0.0869, 0.0619], ["S", 0.5797, 0.7528, 0.9974], ["S", 0.5789, 0.7521, 0.1258], ["Mo", 0.7449, 0.2553, 0.062], ["S", 0.4109, 0.9186, 0.9991], ["S", 0.4125, 0.9195, 0.1274], ["Mo", 0.9126, 0.5876, 0.0619], ["S", 0.5776, 0.2536, 0.9975], ["S", 0.5784, 0.254, 0.1269], ["Mo", 0.0789, 0.9201, 0.0623], ["S", 0.7453, 0.586, 0.9974], ["S", 0.7455, 0.5871, 0.1264], ["Mo", 0.0774, 0.4198, 0.0616], ["S", 0.7457, 0.0892, 0.9987], ["S", 0.7456, 0.0888, 0.1258], ["O", 0.3185, 0.834, 0.3946], ["O", 0.899, 0.177, 0.301], ["Mg", 0.1999, 0.7861, 0.5646], ["Be", 0.5218, 0.1062, 0.3398], ["N", 0.8455, 0.0536, 0.4001], ["O", 0.3821, 0.3548, 0.6604], ["O", 0.9064, 0.7593, 0.5289], ["O", 0.151, 0.2899, 0.5658], ["O", 0.3535, 0.3374, 0.2733], ["N", 0.2863, 0.9972, 0.6858], ["Be", 0.0415, 0.3166, 0.3054], ["O", 0.3826, 0.3489, 0.7721], ["Be", 0.1729, 0.9665, 0.8094], ["Mg", 0.4784, 0.3267, 0.333], ["O", 0.9155, 0.3211, 0.8274], ["O", 0.5149, 0.617, 0.6168], ["O", 0.7773, 0.2272, 0.4907], ["Be", 0.635, 0.3064, 0.5984], ["Be", 0.2205, 0.481, 0.4591], ["Be", 0.3128, 0.175, 0.4533], ["O", 0.9989, 0.9917, 0.3389], ["O", 0.2313, 0.9983, 0.5717], ["N", 0.8657, 0.0409, 0.7528], ["Mg", 0.0778, 0.6106, 0.303], ["Mg", 0.8096, 0.104, 0.8312], ["Be", 0.8799, 0.8406, 0.6421], ["O", 0.4016, 0.6683, 0.2287], ["O", 0.8514, 0.3746, 0.3936], ["Be", 0.9676, 0.974, 0.8621], ["O", 0.6779, 0.956, 0.8835], ["Be", 0.628, 0.6346, 0.3364], ["O", 0.1552, 0.3046, 0.4586], ["Be", 0.3816, 0.4074, 0.8781], ["O", 0.5655, 0.7657, 0.7933], ["Mg", 0.7687, 0.8321, 0.7728], ["Mg", 0.6233, 0.7557, 0.8729], ["O", 0.185, 0.5219, 0.5208], ["O", 0.4665, 0.0353, 0.8794], ["Be", 0.4531, 0.6655, 0.387], ["Be", 0.1787, 0.7041, 0.4142], ["O", 0.7598, 0.2415, 0.7176], ["Be", 0.229, 0.284, 0.5139], ["Be", 0.5585, 0.546, 0.558], ["O", 0.5651, 0.273, 0.6631], ["N", 0.5348, 0.1606, 0.5572], ["Mg", 0.5068, 0.5599, 0.7741], ["Be", 0.6792, 0.9507, 0.3975], ["Mg", 0.1844, 0.1522, 0.307], ["O", 0.5875, 0.0244, 0.3689], ["O", 0.9302, 0.5206, 0.4788], ["N", 0.5564, 0.8068, 0.4218], ["Mg", 0.7711, 0.1965, 0.5726], ["O", 0.7085, 0.94, 0.2337], ["O", 0.7903, 0.6762, 0.6477], ["O", 0.3591, 0.0437, 0.3344], ["O", 0.8966, 0.1456, 0.6184], ["O", 0.7976, 0.3606, 0.6148], ["Mg", 0.8815, 0.9803, 0.2706], ["Be", 0.1669, 0.4389, 0.5745], ["Be", 0.7788, 0.6048, 0.7025], ["Mg", 0.7805, 0.8123, 0.4913], ["Be", 0.6719, 0.7021, 0.6287], ["O", 0.3362, 0.2506, 0.873], ["Mg", 0.9567, 0.7552, 0.8351], ["Be", 0.1791, 0.1377, 0.8678], ["O", 0.7095, 0.6309, 0.7538], ["O", 0.3167, 0.0812, 0.7902], ["O", 0.1169, 0.4619, 0.2837], ["Mg", 0.9918, 0.1074, 0.6804], ["Be", 0.211, 0.2904, 0.4009], ["N", 0.2467, 0.7866, 0.2807], ["Mg", 0.1397, 0.6784, 0.7772], ["O", 0.7452, 0.7549, 0.3014], ["O", 0.1314, 0.565, 0.8496], ["Be", 0.5449, 0.1405, 0.8327], ["Be", 0.2779, 0.3747, 0.7377], ["O", 0.7536, 0.8613, 0.621], ["Be", 0.1967, 0.999, 0.6345], ["Be", 0.9809, 0.5107, 0.4142], ["O", 0.1378, 0.5442, 0.4239], ["Mg", 0.7391, 0.4747, 0.7857], ["O", 0.2527, 0.0149, 0.4415], ["N", 0.6055, 0.4351, 0.5775], ["Be", 0.3225, 0.7385, 0.2439], ["Be", 0.6601, 0.216, 0.7669], ["Mg", 0.9158, 0.7624, 0.3418], ["N", 0.5913, 0.6304, 0.5036], ["Be", 0.7342, 0.3434, 0.678], ["N", 0.0334, 0.139, 0.8488], ["O", 0.4763, 0.9933, 0.4729], ["Mg", 0.9931, 0.5168, 0.6502], ["Mg", 0.7568, 0.444, 0.3474], ["O", 0.1122, 0.267, 0.7401], ["Be", 0.111, 0.9094, 0.7059], ["O", 0.3378, 0.8327, 0.7719], ["Mg", 0.0929, 0.3421, 0.8559], ["Be", 0.7972, 0.992, 0.5792], ["Be", 0.3048, 0.8805, 0.3325], ["Be", 0.3012, 0.0821, 0.3845], ["Be", 0.5086, 0.6782, 0.4662], ["Be", 0.2941, 0.9429, 0.749], ["Be", 0.5117, 0.982, 0.5395], ["Mg", 0.9568, 0.3289, 0.7458], ["O", 0.6253, 0.0756, 0.7962], ["N", 0.3234, 0.2384, 0.3897], ["N", 0.0877, 0.8387, 0.7673], ["Mg", 0.4369, 0.757, 0.7301], ["Be", 0.5103, 0.367, 0.6328], ["Mg", 0.7741, 0.1917, 0.3571], ["O", 0.5377, 0.9083, 0.6771], ["O", 0.6271, 0.3314, 0.4679], ["Be", 0.4109, 0.2473, 0.8131], ["N", 0.3622, 0.2556, 0.5101], ["Mg", 0.702, 0.0406, 0.7162], ["Be", 0.9628, 0.1303, 0.352], ["N", 0.9212, 0.0322, 0.53], ["Be", 0.0038, 0.1632, 0.5717], ["O", 0.6165, 0.258, 0.3235], ["Mg", 0.9204, 0.1629, 0.4705], ["O", 0.1101, 0.9652, 0.8677], ["Be", 0.538, 0.319, 0.5251], ["O", 0.6252, 0.5092, 0.3661], ["Be", 0.3644, 0.128, 0.5472], ["Be", 0.2697, 0.5914, 0.8753], ["O", 0.2785, 0.4589, 0.8823], ["O", 0.8924, 0.5605, 0.8374], ["O", 0.6562, 0.9889, 0.5606], ["O", 0.1184, 0.2705, 0.3493], ["Mg", 0.0344, 0.9438, 0.5549], ["O", 0.3953, 0.8633, 0.5776], ["O", 0.4799, 0.6266, 0.3286], ["O", 0.8323, 0.8315, 0.8513], ["Mg", 0.9728, 0.7232, 0.4608], ["Mg", 0.4446, 0.0064, 0.6384], ["Mg", 0.3128, 0.5063, 0.2807], ["Mg", 0.4874, 0.8912, 0.8299], ["N", 0.5805, 0.2817, 0.8011], ["O", 0.8766, 0.8073, 0.4181], ["O", 0.0734, 0.078, 0.2391], ["O", 0.1736, 0.7581, 0.4809], ["Be", 0.6035, 0.1747, 0.4903], ["Be", 0.017, 0.138, 0.7808], ["Be", 0.4042, 0.5047, 0.6599], ["O", 0.8852, 0.5894, 0.2927], ["O", 0.4063, 0.7355, 0.8875], ["N", 0.0365, 0.9545, 0.6533], ["O", 0.0273, 0.6663, 0.3829], ["Mg", 0.5239, 0.4581, 0.4457], ["Mg", 0.3971, 0.212, 0.7147], ["O", 0.0828, 0.5234, 0.7251], ["O", 0.0325, 0.662, 0.6009], ["Be", 0.3052, 0.9112, 0.4558], ["Mg", 0.5813, 0.7638, 0.2662], ["Be", 0.2012, 0.5172, 0.6913], ["Mg", 0.5356, 0.8178, 0.6052], ["O", 0.8143, 0.4906, 0.7085], ["O", 0.5405, 0.5381, 0.8672], ["Be", 0.9667, 0.4783, 0.8441], ["Be", 0.4815, 0.9064, 0.4175], ["Be", 0.0985, 0.5778, 0.4908], ["O", 0.1553, 0.4827, 0.632], ["Be", 0.7941, 0.3671, 0.463], ["Be", 0.9053, 0.9455, 0.3939], ["O", 0.3785, 0.5458, 0.4317], ["N", 0.3504, 0.5446, 0.7165], ["Mg", 0.841, 0.5894, 0.5747], ["H", 0.3718, 0.326, 0.2353], ["H", 0.8447, 0.5883, 0.2575], ["H", 0.0979, 0.127, 0.2047], ["H", 0.7014, 0.0223, 0.2278], ["H", 0.3859, 0.0388, 0.8926], ["H", 0.6503, 0.9927, 0.914], ["H", 0.3959, 0.7873, 0.9175], ["H", 0.6082, 0.5075, 0.8725]]}, "definitions": "The barrier for holes is the channel's valence edge less the insulator's, and that for electrons is the insulator's conduction edge less the channel's. By our own rule, the glass's valence edge passes over one filled level for every 20 anions, which in oxides usually puts it 0.2 to 0.7 eV under the highest, and with nitrogen can put it further. Its conduction edge passes over up to as many empty levels that are spread over fewer than ten atoms.", "run_times": ["r²SCAN and HSE06 on the channel in our DFT code, 2 runs (3 to 12 atoms): 8 to 30 s each on 16 vCPUs (AMD EPYC, Intel Xeon).", "melt, quench and vibrations of the glass with PET-MAD, 6 runs (147 atoms): 3,149 to 3,360 s each on 4 vCPUs (AMD EPYC).", "r²SCAN relaxation of the glass in our DFT code, 6 runs (147 atoms): 102 to 812 s each on 16 vCPUs (AMD EPYC, Intel Xeon).", "levels of the glass in our DFT code, once with HSE06 and twice with dielectric-dependent PBE0, 6 runs (147 atoms): 258 to 689 s each on 16 vCPUs (AMD EPYC, Intel Xeon).", "melt and quench of the film with PET-MAD, 16 runs (174 atoms): 2,611 to 4,003 s each on 4 vCPUs (AMD EPYC).", "relaxation of the sheet on the film with PET-MAD and D3, 16 runs (210 atoms): 623 to 987 s each on 4 vCPUs (AMD EPYC).", "r²SCAN+rVV10 relaxation of the stack in our DFT code, 16 runs (210 atoms): 82 to 425 s each on 16 vCPUs (AMD EPYC, Intel Xeon)."]}